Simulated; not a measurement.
{"formula": "La4Sb2AsTe", "space_group": "P2/m", "property": "orbital make-up of the electronic states", "method": {"name": "r²SCAN+rVV10, with Löwdin's projections of the states", "program": "our DFT code", "known_error": "In our tests on 61 crystals, our DFT code and VASP agreed within 0.05 eV on a centre and 1 point on a share nine times in ten, but another choice of orbitals often changes a share by 10 to 60% of itself, and typically moves a centre by 0.1 eV, or by 0.3 for an early metal's d and 0.7 for a metal's p."}, "notes": ["Our DFT code projects the states on free atoms' orbitals, made orthogonal by Löwdin's method, and our own script averages over energy, so counts and shares are approximate.", "A shell's centre is the mean energy of the middle 80% of its filled states, over all its element's atoms, and its marks are the means around their 10% and 90% points. Its count includes its share of the bonds, so a formally empty shell has one too.", "Energies are from the Fermi level, and states are counted down to −12 eV, or −17 for La 5d, Sb 5s, Sb 5p, As 4s, As 4p, Te 5s and Te 5p. A shell may have gaps between its marks, so its centre is a mean and needn't be a level. Weight in a distant band can pull a mark far out, and the centre too.", "Densities of states are of both spins, and are converged to about 5%, except beside narrow peaks and in dips. Those at the Fermi level are averaged over about 0.1 eV, so beside a steep edge they take in its tail.", "The rest of the states lies in shells that aren't named, such as most elements' outer s, or in no orbital, as between the atoms. Most metals' empty p shells aren't projected on, so their neighbours' counts and shares take in part of that weight.", "The d shell of La is wide enough to take in part of the neighbours' states, so its weight in the filled states and at the Fermi level can be too high.", "The f shell of La is empty in the free atom, so its count is mixed in from other states, and its weight in the filled states and at the Fermi level depends much on the projection.", "These states are calculated without spin–orbit coupling, which would split Sb 5p and Te 5p."], "values": {"filled_shells": {"La 5d": {"electrons_per_atom": 2.0, "centre_eV": null, "lower_mark_eV": null, "upper_mark_eV": -1.0}, "La 4f": {"electrons_per_atom": 0.2, "centre_eV": -1.95, "lower_mark_eV": -4.6, "upper_mark_eV": -0.6}, "Sb 5s": {"electrons_per_atom": 1.5, "centre_eV": -9.03, "lower_mark_eV": -9.3, "upper_mark_eV": -8.7}, "Sb 5p": {"electrons_per_atom": 3.7, "centre_eV": -2.19, "lower_mark_eV": -3.2, "upper_mark_eV": -1.5}, "As 4s": {"electrons_per_atom": 1.5, "centre_eV": -10.4, "lower_mark_eV": -10.5, "upper_mark_eV": -10.1}, "As 4p": {"electrons_per_atom": 3.9, "centre_eV": -2.4, "lower_mark_eV": -3.1, "upper_mark_eV": -1.6}, "Te 5s": {"electrons_per_atom": 1.6, "centre_eV": -12.0, "lower_mark_eV": -12.1, "upper_mark_eV": -11.8}, "Te 5p": {"electrons_per_atom": 4.4, "centre_eV": -3.79, "lower_mark_eV": -4.3, "upper_mark_eV": -2.5}}, "states_at_the_fermi_level_per_eV_per_atom": 0.28, "mean_states_per_eV_per_atom_in_ranges_from_the_fermi_level": {"−1.5 to 0 eV": 0.21, "−0.3 to 0 eV": 0.23, "0 to 0.3 eV": 0.39, "0 to 1.5 eV": 0.82}, "shares_at_the_fermi_level_percent": {"La 5d": 73, "La 4f": 11, "Sb 5p": 7, "As 4p": 3, "Te 5p": 2, "the rest": 4}, "states_at_the_fermi_level_per_eV_per_atom_of_its_element": {"La 5d": 0.41, "La 4f": 0.062, "Sb 5s": 0.001, "Sb 5p": 0.073, "As 4s": 0.001, "As 4p": 0.061, "Te 5s": 0.002, "Te 5p": 0.046}}, "structure": {"cell": {"a": 7.848, "b": 4.538, "c": 7.886, "beta": 109.4}, "sites": [["La", "2m", 0.2581, 0, 0.7626], ["La", "2n", 0.2508, 0.5, 0.2394], ["Sb", "1a", 0, 0, 0], ["Sb", "1f", 0, 0.5, 0.5], ["As", "1e", 0.5, 0.5, 0], ["Te", "1g", 0.5, 0, 0.5]], "relaxed_in": "r²SCAN+rVV10", "starting_structure": "a calculated one from the Alexandria database"}, "ground_state": {"method": "r²SCAN+rVV10", "program": "our DFT code", "energy_above_hull_meV_per_atom": 24, "magnetic_order": "none"}, "notes_on_the_results": {"notes": ["Part of La 5d lies far down, among the s bands, which pull its lower mark down to −7.7 eV, and can pull its centre too, which comes out at −2.78 eV, so neither is given as a value.", "Within 1.5 eV of the Fermi level the density of states, per eV and atom and averaged over about 0.1 eV, is highest (2.30) at the upper end of that range. Within 1.5 eV of the Fermi level it is lowest (0.033) at −0.85 eV."]}, "run_times": {"this_property": ["Our DFT code, r²SCAN+rVV10 single point with density of states (8 atoms, 200 k-points, 1,215-point k-mesh for the density of states): 44 s on 16 vCPUs (AMD EPYC)."]}}